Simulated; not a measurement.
{"series": "The ions of W(CO)ₙ(PH3), in the gas", "what_changes": "the number of CO ligands, n", "about": "These values are gathered from the members' own records, and the series may have further members that aren't given here. A pair of members is compared in the methods that have both. The methods disagree on it if two put it in opposite orders, each by more than any stated margin, and it's otherwise too close to tell if one is within that margin. Signs are counted likewise. A percentage is null where the mean size is within the margin. Agreement between methods doesn't show that they're right.", "quantities": [{"quantity": "the vertical ionisation energy, in eV", "methods_and_checks": ["Single points in PySCF, in a triple-zeta basis with diffuse functions (quadruple zeta for CCSD(T)), on ωB97X-D3(BJ) structures, with a shared spin–orbit shift and, unless the value is vertical, zero-point energy. A member may never have been made. The check that follows covers only the members that are marked as within it. On 24 measured vertical ionisation energies of transition metals' compounds (d⁰ and d¹⁰ halides and oxides, metallocenes and two carbonyls), ωB97M-V is off by a mean of 0.22 eV (2.3%), which passes the limit of 5% that was set beforehand, as do its trends."], "agreement": {"margin": 0.05, "all methods": {"on_each_pair's_order": {"agree": 15, "disagree": 0}}, "PBE0-D3(BJ) against ωB97M-V": {"on_each_pair's_order": {"agree": 15, "disagree": 0}, "mean_difference": 0.132, "mean_absolute_difference_as_percent_of_the_mean_size": 3.4}, "r²SCAN-D4 against ωB97M-V": {"on_each_pair's_order": {"agree": 15, "disagree": 0}, "mean_difference": 0.177, "mean_absolute_difference_as_percent_of_the_mean_size": 4.3}, "B2GP-PLYP-D3(BJ) against ωB97M-V": {"on_each_pair's_order": {"agree": 15, "disagree": 0}, "mean_difference": 0.238, "mean_absolute_difference_as_percent_of_the_mean_size": 4.1}, "CCSD(T) against ωB97M-V": {"on_each_pair's_order": {"agree": 6, "disagree": 0}, "mean_difference": 0.17, "mean_absolute_difference_as_percent_of_the_mean_size": 2.8}}}, {"quantity": "the adiabatic ionisation energy, in eV", "methods_and_checks": ["Single points in PySCF, in a triple-zeta basis with diffuse functions (quadruple zeta for CCSD(T)), on ωB97X-D3(BJ) structures, with a shared spin–orbit shift and, unless the value is vertical, zero-point energy. A member may never have been made. Each ion has the lowest form that any start reached. Other isomers weren't searched for, and may lie lower. The check that follows covers only the members that are marked as within it. On 23 measured adiabatic ionisation energies of transition metals' compounds (small oxides, carbonyls, Cp compounds and three monofluorides), ωB97M-V is off by a mean of 0.22 eV (2.9%), which passes the limit of 5% that was set beforehand, as do its trends."], "agreement": {"margin": 0.05, "all methods": {"on_each_pair's_order": {"agree": 14, "disagree": 1}}, "PBE0-D3(BJ) against ωB97M-V": {"on_each_pair's_order": {"agree": 14, "disagree": 1}, "mean_difference": 0.215, "mean_absolute_difference_as_percent_of_the_mean_size": 4.7}, "r²SCAN-D4 against ωB97M-V": {"on_each_pair's_order": {"agree": 14, "disagree": 1}, "mean_difference": 0.317, "mean_absolute_difference_as_percent_of_the_mean_size": 6.4}, "B2GP-PLYP-D3(BJ) against ωB97M-V": {"on_each_pair's_order": {"agree": 14, "disagree": 1}, "mean_difference": 0.327, "mean_absolute_difference_as_percent_of_the_mean_size": 5.5}, "CCSD(T) against ωB97M-V": {"on_each_pair's_order": {"agree": 5, "disagree": 1}, "mean_difference": 0.19, "mean_absolute_difference_as_percent_of_the_mean_size": 3.3}}}, {"quantity": "the adiabatic electron affinity, in eV"}, {"quantity": "the peak of the total cross section for ionisation by electrons, in Å²", "methods_and_checks": ["The binary-encounter-Bethe (BEB) model, on PySCF's Hartree–Fock orbitals with its threshold moved to DFT's ionisation energy, or on G₀W₀'s levels from ωB97X-D3(BJ). Both have core potentials beyond Ne. On 1 measured peak cross section of a transition metal's compound, BEB on Hartree–Fock's levels is off by 0.30 Å² (2.0%), but that is too few to judge."], "agreement": {"BEB on G₀W₀'s levels against BEB on Hartree–Fock's levels": {"on_each_pair's_order": {"agree": 15, "disagree": 0}, "mean_difference": 2.95, "mean_absolute_difference_as_percent_of_the_mean_size": 16.8}}}, {"quantity": "the mean static electronic polarisability, in Å³", "methods_and_checks": ["ωB97M-V without its VV10 term, in PySCF, with all electrons in x2c-TZVPPall and diffuse functions. The polarisability is the electronic part alone, from the dipole in small static fields. The check that follows covers only the members that are marked as within it. On 16 measured polarisabilities (of hydrides, halides, three metallocenes and OsO4), ωB97M-V is off by a mean of 0.31 Å³ (3.6%), which passes the limit of 6% that was set beforehand, as do its trends."]}]}